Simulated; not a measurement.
{"pair": "B–O", "atomic_numbers": [5, 8], "series": ["Short-range repulsion between B and another atom", "Short-range repulsion between O and another atom"], "about": "The energy of two neutral atoms as they're pushed together, over that of the separate atoms in the same method. It sets how an ion scatters and slows in plasma etching, sputtering and implantation. Each value is that of the lowest electronic state found with the nuclei at rest. A real collision can be too fast to stay in that state, and can eject electrons, and in a solid the neighbours change the last few eV.", "method": "All-electron calculations in PySCF, spin-unrestricted, with scalar relativity (spin-free X2C), Gaussian nuclei, density fitting and no spin–orbit coupling. The basis is Dyall's uncontracted all-electron triple-zeta one, to which we added even-tempered diffuse functions, and d and f functions in its gaps. It has no counterpoise correction. Of the functionals, r²SCAN is the main one, and only ωB97M-V has a term for dispersion.", "search": "At each distance r²SCAN searched the spins and the numbers of filled σ, π, δ and φ orbitals, in the like double-zeta basis, with real orbitals and the symmetry C2v. It moved one electron at a time, tried the neighbouring distances' configurations and orbitals, and tried opposite spins on the two atoms. The other methods ranked up to twelve of its configurations within 2 eV of its lowest, in that basis. Its own lowest few and each of theirs were then run in the triple-zeta basis, where each method gives its lowest. They all start from r²SCAN's orbitals, so they can miss a state that it puts higher or lacks, as where Hartree–Fock would part the two spins further, or slide into another of the same symmetry. No solution's stability was tested, so one may be a saddle point, and too high. For each free atom, up to eight within 2 eV were run in every method. A d-block atom was also run from every high-spin filling of its s and d orbitals, and of their hybrids. Under about 100 eV, Hartree–Fock then made a like search of its own for the pair, and gives the lower of its two results. MP2 and CCSD(T) weren't run on that search's states.", "correlated_methods": "CCSD(T) is unrestricted MP2 in the triple-zeta basis, plus the difference between CCSD(T) and MP2 in the double-zeta one, without its highest empty orbitals. For the pair it's the lowest over the configurations that are lowest in r²SCAN, ωB97M-V or MP2. A run with an amplitude over 0.6 has broken down, and isn't counted, for the pair or for an atom. CCSD(T) also needs the same Hartree–Fock determinant in both bases. So under 100 eV it isn't given where a jump in the difference between their MP2 correlation energies suggests otherwise, as at about 0.2% of points. MP2 and CCSD(T) correlate all 13 electrons.", "formulas": "ZBL, Kr–C and Molière aren't calculations of this pair. They're the general screened Coulomb formulas that simulators of sputtering and implantation use, with the last two on Firsov's screening length, as in SDTrimSP's manual (Mutzke et al., report IPP 2019-02).", "numerical_checks": "A sample of 89 pairs was searched again, about twice as widely. Atoms with open d shells are the hardest to search, and there is one such atom in 39 of those pairs, and two in 14. Of the sample's 1845 distances, the second search was over 0.05 eV lower at 5 (at worst by 0.08 eV, for Mg–La at 2.2 Å, or 4% of its energy of 2.11 eV), and the first at 4 (at worst by 0.12 eV, for Br–Zr at 2 Å, or 7.1% of its energy of -1.67 eV). At 24 test geometries of 12 pairs, a much finer grid, exact integrals on the same density, and dropping fewer nearly dependent functions each moved r²SCAN's repulsion by at most 0.004 eV, and at most 0.7%.", "lab_check": "This sort of pair hasn't been checked against measurements, which we have only for pairs of noble gases. Pairs of noble gases missed our check against 26 curves of 14 pairs, which were fitted to the scattering of fast beams between 1954 and 1974, and mostly come from one review (Leonas, Sov. Phys. Usp. 15, 266 (1973)). At the middles of those curves, from 0.4 to 78 eV, r²SCAN's closest approach is off by a mean 5.4% (the mark was 5%, the signed mean is +3.7% and the worst 13%), CCSD(T)'s by 5.4% and the ZBL formula's by 9.7%. In its changes between pairs, of a mean 0.61 Å, r²SCAN is off by 21% (the mark was a third), with the right sign in 219 of the 222 over 0.1 Å.", "free_atoms_in_r²SCAN": {"B": {"spin": 1, "highest_filled_level_eV": -4.58}, "O": {"spin": 2, "highest_filled_level_eV": -7.9}}, "energies_eV": [{"distance_Å": 0.05, "r²SCAN": 8367.3, "LDA": 8367.5, "PBE0": 8368.1, "ωB97M-V": 8368.3, "Hartree–Fock": 8370.8, "MP2": 8368.0, "CCSD(T)": 8368.6, "ZBL": 8186.9, "Kr–C": 8593.8, "Molière": 8185.8}, {"distance_Å": 0.07, "r²SCAN": 5370.9, "LDA": 5369.4, "PBE0": 5372.0, "ωB97M-V": 5372.6, "Hartree–Fock": 5375.3, "MP2": 5372.3, "CCSD(T)": 5372.9, "ZBL": 5201.5, "Kr–C": 5519.6, "Molière": 5248.9}, {"distance_Å": 0.1, "r²SCAN": 3241.1, "LDA": 3238.2, "PBE0": 3242.3, "ωB97M-V": 3243.3, "Hartree–Fock": 3246.2, "MP2": 3243.1, "CCSD(T)": 3243.8, "ZBL": 3098.6, "Kr–C": 3328.4, "Molière": 3170.6}, {"distance_Å": 0.125, "r²SCAN": 2297.1, "LDA": 2293.7, "PBE0": 2298.1, "ωB97M-V": 2299.2, "Hartree–Fock": 2302.1, "MP2": 2299.1, "CCSD(T)": 2299.8, "ZBL": 2188.8, "Kr–C": 2371.3, "Molière": 2263.6}, {"distance_Å": 0.15, "r²SCAN": 1694.0, "LDA": 1690.5, "PBE0": 1694.8, "ωB97M-V": 1695.7, "Hartree–Fock": 1698.4, "MP2": 1695.5, "CCSD(T)": 1696.3, "ZBL": 1621.5, "Kr–C": 1771.6, "Molière": 1693.9}, {"distance_Å": 0.2, "r²SCAN": 994.1, "LDA": 990.8, "PBE0": 994.5, "ωB97M-V": 995.1, "Hartree–Fock": 997.1, "MP2": 994.7, "CCSD(T)": 995.4, "ZBL": 975.6, "Kr–C": 1085.9, "Molière": 1040.7}, {"distance_Å": 0.25, "r²SCAN": 628.1, "LDA": 624.9, "PBE0": 628.4, "ωB97M-V": 628.9, "Hartree–Fock": 630.5, "MP2": 628.3, "CCSD(T)": 629.0, "ZBL": 635.3, "Kr–C": 722.6, "Molière": 694.7}, {"distance_Å": 0.3, "r²SCAN": 421.8, "LDA": 418.6, "PBE0": 421.8, "ωB97M-V": 422.4, "Hartree–Fock": 423.8, "MP2": 421.8, "CCSD(T)": 422.5, "ZBL": 435.7, "Kr–C": 507.4, "Molière": 490.9}, {"distance_Å": 0.35, "r²SCAN": 298.7, "LDA": 295.5, "PBE0": 298.6, "ωB97M-V": 299.1, "Hartree–Fock": 300.5, "MP2": 298.6, "CCSD(T)": 299.3, "ZBL": 310.2, "Kr–C": 370.1, "Molière": 361.8}, {"distance_Å": 0.4, "r²SCAN": 221.3, "LDA": 218.2, "PBE0": 221.1, "ωB97M-V": 221.6, "Hartree–Fock": 223.1, "MP2": 221.2, "CCSD(T)": 221.8, "ZBL": 227.3, "Kr–C": 277.7, "Molière": 275.4}, {"distance_Å": 0.45, "r²SCAN": 168.3, "LDA": 165.3, "PBE0": 168.3, "ωB97M-V": 168.6, "Hartree–Fock": 171.3, "MP2": 169.1, "CCSD(T)": 169.5, "ZBL": 170.5, "Kr–C": 213.0, "Molière": 215.0}, {"distance_Å": 0.5, "r²SCAN": 126.8, "LDA": 124.1, "PBE0": 126.7, "ωB97M-V": 127.0, "Hartree–Fock": 129.6, "MP2": 127.2, "CCSD(T)": 127.7, "ZBL": 130.4, "Kr–C": 166.2, "Molière": 171.3}, {"distance_Å": 0.6, "r²SCAN": 67.11, "LDA": 64.7, "PBE0": 67.11, "ωB97M-V": 67.3, "Hartree–Fock": 69.98, "MP2": 67.25, "CCSD(T)": 68.01, "ZBL": 79.87, "Kr–C": 105.4, "Molière": 113.9}, {"distance_Å": 0.7, "r²SCAN": 30.4, "LDA": 28.52, "PBE0": 30.46, "ωB97M-V": 30.58, "Hartree–Fock": 32.89, "MP2": 30.4, "CCSD(T)": 31.14, "ZBL": 51.37, "Kr–C": 69.78, "Molière": 79.07}, {"distance_Å": 0.8, "r²SCAN": 10.16, "LDA": 8.538, "PBE0": 10.27, "ωB97M-V": 10.36, "Hartree–Fock": 12.54, "MP2": 10.09, "CCSD(T)": 10.83, "ZBL": 34.29, "Kr–C": 47.73, "Molière": 56.57}, {"distance_Å": 0.9, "r²SCAN": -0.561, "LDA": -2.046, "PBE0": -0.415, "ωB97M-V": -0.337, "Hartree–Fock": 1.846, "MP2": -0.672, "CCSD(T)": 0.06, "ZBL": 23.56, "Kr–C": 33.53, "Molière": 41.33}, {"distance_Å": 1.0, "r²SCAN": -5.879, "LDA": -7.293, "PBE0": -5.696, "ωB97M-V": -5.625, "Hartree–Fock": -3.35, "MP2": -6.022, "CCSD(T)": -5.29, "ZBL": 16.57, "Kr–C": 24.07, "Molière": 30.67}], "closest_approach": {"about": "The turning point of a head-on collision with that energy in the centre-of-mass frame, by interpolating each method's energies.", "values": [{"energy_eV": 1, "distance_Å": {"r²SCAN": 0.88, "LDA": 0.863, "PBE0": 0.882, "ωB97M-V": 0.883, "Hartree–Fock": 0.912, "MP2": 0.879, "CCSD(T)": 0.888, "ZBL": 2.0, "Kr–C": 2.235, "Molière": 2.356}, "formulas'_errors_in_%_of_r²SCAN's_distance": {"ZBL": 127.2, "Kr–C": 153.9, "Molière": 167.6}, "of_the_methods_but_Hartree–Fock": {"spread_in_%_of_r²SCAN's_distance": 2.8, "against_ZBL": "all stop the atoms closer together"}}, {"energy_eV": 3, "distance_Å": {"r²SCAN": 0.859, "LDA": 0.844, "PBE0": 0.86, "ωB97M-V": 0.861, "Hartree–Fock": 0.885, "MP2": 0.858, "CCSD(T)": 0.865, "ZBL": 1.566, "Kr–C": 1.761, "Molière": 1.891}, "formulas'_errors_in_%_of_r²SCAN's_distance": {"ZBL": 82.3, "Kr–C": 105.1, "Molière": 120.2}, "of_the_methods_but_Hartree–Fock": {"spread_in_%_of_r²SCAN's_distance": 2.5, "against_ZBL": "all stop the atoms closer together"}}, {"energy_eV": 10, "distance_Å": {"r²SCAN": 0.801, "LDA": 0.79, "PBE0": 0.802, "ωB97M-V": 0.803, "Hartree–Fock": 0.818, "MP2": 0.801, "CCSD(T)": 0.806, "ZBL": 1.154, "Kr–C": 1.294, "Molière": 1.409}, "formulas'_errors_in_%_of_r²SCAN's_distance": {"ZBL": 44.0, "Kr–C": 61.6, "Molière": 75.9}, "of_the_methods_but_Hartree–Fock": {"spread_in_%_of_r²SCAN's_distance": 2.0, "against_ZBL": "all stop the atoms closer together"}}, {"energy_eV": 30, "distance_Å": {"r²SCAN": 0.701, "LDA": 0.694, "PBE0": 0.702, "ωB97M-V": 0.702, "Hartree–Fock": 0.711, "MP2": 0.701, "CCSD(T)": 0.704, "ZBL": 0.835, "Kr–C": 0.933, "Molière": 1.008}, "formulas'_errors_in_%_of_r²SCAN's_distance": {"ZBL": 19.0, "Kr–C": 33.0, "Molière": 43.6}, "of_the_methods_but_Hartree–Fock": {"spread_in_%_of_r²SCAN's_distance": 1.4, "against_ZBL": "all stop the atoms closer together"}}, {"energy_eV": 100, "distance_Å": {"r²SCAN": 0.539, "LDA": 0.535, "PBE0": 0.539, "ωB97M-V": 0.539, "Hartree–Fock": 0.544, "MP2": 0.539, "CCSD(T)": 0.54, "ZBL": 0.553, "Kr–C": 0.612, "Molière": 0.635}, "formulas'_errors_in_%_of_r²SCAN's_distance": {"ZBL": 2.6, "Kr–C": 13.6, "Molière": 17.7}, "of_the_methods_but_Hartree–Fock": {"spread_in_%_of_r²SCAN's_distance": 1.0, "against_ZBL": "all stop the atoms closer together"}}, {"energy_eV": 300, "distance_Å": {"r²SCAN": 0.3493, "LDA": 0.3477, "PBE0": 0.3493, "ωB97M-V": 0.3495, "Hartree–Fock": 0.3503, "MP2": 0.3493, "CCSD(T)": 0.3496, "ZBL": 0.3552, "Kr–C": 0.3861, "Molière": 0.3837}, "formulas'_errors_in_%_of_r²SCAN's_distance": {"ZBL": 1.7, "Kr–C": 10.5, "Molière": 9.9}, "of_the_methods_but_Hartree–Fock": {"spread_in_%_of_r²SCAN's_distance": 0.6, "against_ZBL": "all stop the atoms closer together"}}, {"energy_eV": 1000, "distance_Å": {"r²SCAN": 0.1994, "LDA": 0.1991, "PBE0": 0.1994, "ωB97M-V": 0.1995, "Hartree–Fock": 0.1997, "MP2": 0.1995, "CCSD(T)": 0.1995, "ZBL": 0.1973, "Kr–C": 0.2095, "Molière": 0.2046}, "formulas'_errors_in_%_of_r²SCAN's_distance": {"ZBL": -1.0, "Kr–C": 5.1, "Molière": 2.6}, "of_the_methods_but_Hartree–Fock": {"spread_in_%_of_r²SCAN's_distance": 0.2, "against_ZBL": "all stop the atoms farther apart"}}, {"energy_eV": 3000, "distance_Å": {"r²SCAN": 0.1053, "LDA": 0.1052, "PBE0": 0.1053, "ωB97M-V": 0.1054, "Hartree–Fock": 0.1054, "MP2": 0.1054, "CCSD(T)": 0.1054, "ZBL": 0.1022, "Kr–C": 0.1072, "Molière": 0.1038}, "formulas'_errors_in_%_of_r²SCAN's_distance": {"ZBL": -3.0, "Kr–C": 1.8, "Molière": -1.4}, "of_the_methods_but_Hartree–Fock": {"spread_in_%_of_r²SCAN's_distance": 0.1, "against_ZBL": "all stop the atoms farther apart"}}]}, "momentum_transfer_cross_section": {"about": "The classical scattering integral of 1 − cos θ over the impact area, at that energy in the centre-of-mass frame, by our own quadrature. A calculated curve counts only where it's positive, so the pair's attraction is left out. The nuclear stopping is the energy that the moving atom loses to one at rest, integrated over the impact area, and so is that area times half its loss in a head-on collision. It's for the elements' mean masses, and leaves out electronic stopping.", "values": [{"energy_eV": 100, "area_Å²": {"r²SCAN": 1.13, "LDA": 1.11, "PBE0": 1.13, "ωB97M-V": 1.13, "Hartree–Fock": 1.15, "MP2": 1.13, "CCSD(T)": 1.14, "ZBL": 1.28, "Kr–C": 1.58, "Molière": 1.77}, "formulas'_errors_in_%_of_r²SCAN's_area": {"ZBL": 13.0, "Kr–C": 40.1, "Molière": 57.2}, "nuclear_stopping": {"B on O": {"energy_in_the_laboratory_eV": 168, "eV_Å²": {"r²SCAN": 91.1, "ZBL": 103.0}}, "O on B": {"energy_in_the_laboratory_eV": 248, "eV_Å²": {"r²SCAN": 135.0, "ZBL": 152.0}}}}, {"energy_eV": 300, "area_Å²": {"r²SCAN": 0.562, "LDA": 0.555, "PBE0": 0.561, "ωB97M-V": 0.562, "Hartree–Fock": 0.567, "MP2": 0.562, "CCSD(T)": 0.564, "ZBL": 0.562, "Kr–C": 0.679, "Molière": 0.7}, "formulas'_errors_in_%_of_r²SCAN's_area": {"ZBL": 0.1, "Kr–C": 20.8, "Molière": 24.7}, "nuclear_stopping": {"B on O": {"energy_in_the_laboratory_eV": 503, "eV_Å²": {"r²SCAN": 136.0, "ZBL": 136.0}}, "O on B": {"energy_in_the_laboratory_eV": 744, "eV_Å²": {"r²SCAN": 201.0, "ZBL": 201.0}}}}, {"energy_eV": 1000, "area_Å²": {"r²SCAN": 0.195, "LDA": 0.193, "PBE0": 0.195, "ωB97M-V": 0.195, "Hartree–Fock": 0.195, "MP2": 0.195, "CCSD(T)": 0.195, "ZBL": 0.194, "Kr–C": 0.224, "Molière": 0.217}, "formulas'_errors_in_%_of_r²SCAN's_area": {"ZBL": -0.4, "Kr–C": 15.0, "Molière": 11.7}, "nuclear_stopping": {"B on O": {"energy_in_the_laboratory_eV": 1676, "eV_Å²": {"r²SCAN": 157.0, "ZBL": 156.0}}, "O on B": {"energy_in_the_laboratory_eV": 2480, "eV_Å²": {"r²SCAN": 232.0, "ZBL": 231.0}}}}, {"energy_eV": 3000, "area_Å²": {"r²SCAN": 0.0628, "LDA": 0.0626, "PBE0": 0.0628, "ωB97M-V": 0.0629, "Hartree–Fock": 0.063, "MP2": 0.0629, "CCSD(T)": 0.0629, "ZBL": 0.06, "Kr–C": 0.0672, "Molière": 0.0639}, "formulas'_errors_in_%_of_r²SCAN's_area": {"ZBL": -4.4, "Kr–C": 7.0, "Molière": 1.7}, "nuclear_stopping": {"B on O": {"energy_in_the_laboratory_eV": 5027, "eV_Å²": {"r²SCAN": 152.0, "ZBL": 145.0}}, "O on B": {"energy_in_the_laboratory_eV": 7440, "eV_Å²": {"r²SCAN": 225.0, "ZBL": 215.0}}}}]}, "electronic_states": {"about": "In r²SCAN. The screening is the energy as a share of the bare nuclei's repulsion. The spin is the excess of electrons with one spin over those with the other, or 2S. Where S² is well over S(S + 1), the determinant mixes several spin states, and its spin needn't be the true ground state's. Other methods' spins are given where their lowest configuration's differs. A dipole is positive if the second atom's end is. The next configuration's energy is over the lowest's, and is given only where one that was run lies within 1 eV. It has to differ in its numbers of σ, π, δ or φ electrons, or of doubly filled orbitals.", "values": [{"distance_Å": 0.05, "screening": 0.726, "electrons": "9 σ, 4 π", "spin": 1, "S²": 0.77, "highest_filled_level_eV": -4.2, "dipole_D": 0.03, "next_configuration_eV": 0.72, "starts_tried": 7}, {"distance_Å": 0.07, "screening": 0.653, "electrons": "9 σ, 4 π", "spin": 1, "S²": 0.77, "highest_filled_level_eV": -4.87, "dipole_D": 0.29, "starts_tried": 8}, {"distance_Å": 0.1, "screening": 0.563, "electrons": "9 σ, 4 π", "spin": 1, "S²": 0.75, "highest_filled_level_eV": -5.15, "dipole_D": 1.69, "starts_tried": 8}, {"distance_Å": 0.125, "screening": 0.499, "electrons": "9 σ, 4 π", "spin": 1, "S²": 0.75, "highest_filled_level_eV": -4.84, "dipole_D": 1.41, "starts_tried": 7}, {"distance_Å": 0.15, "screening": 0.441, "electrons": "9 σ, 4 π", "spin": 1, "S²": 0.75, "highest_filled_level_eV": -4.2, "dipole_D": 0.41, "starts_tried": 6}, {"distance_Å": 0.2, "screening": 0.345, "electrons": "9 σ, 4 π", "spin": 1, "S²": 0.75, "highest_filled_level_eV": -3.47, "dipole_D": -0.76, "starts_tried": 6}, {"distance_Å": 0.25, "screening": 0.273, "electrons": "9 σ, 4 π", "spin": 1, "S²": 0.75, "highest_filled_level_eV": -3.1, "dipole_D": -1.53, "starts_tried": 6}, {"distance_Å": 0.3, "screening": 0.22, "electrons": "9 σ, 4 π", "spin": 1, "S²": 0.75, "highest_filled_level_eV": -2.88, "dipole_D": -2.12, "next_configuration_eV": 0.95, "starts_tried": 6}, {"distance_Å": 0.35, "screening": 0.182, "electrons": "9 σ, 4 π", "spin": 1, "S²": 0.75, "highest_filled_level_eV": -2.74, "dipole_D": -2.59, "next_configuration_eV": 0.88, "starts_tried": 6}, {"distance_Å": 0.4, "screening": 0.154, "electrons": "9 σ, 4 π", "spin": 1, "S²": 0.75, "highest_filled_level_eV": -2.63, "dipole_D": -3.03, "next_configuration_eV": 0.92, "starts_tried": 6}, {"distance_Å": 0.45, "screening": 0.131, "electrons": "9 σ, 4 π", "spin": 1, "S²": 0.75, "highest_filled_level_eV": -2.45, "dipole_D": -0.2, "starts_tried": 6}, {"distance_Å": 0.5, "screening": 0.11, "electrons": "9 σ, 4 π", "spin": 1, "S²": 0.76, "highest_filled_level_eV": -5.2, "dipole_D": 2.92, "starts_tried": 6}, {"distance_Å": 0.6, "screening": 0.0699, "electrons": "9 σ, 4 π", "spin": 1, "S²": 0.75, "highest_filled_level_eV": -5.71, "dipole_D": -0.86, "starts_tried": 5}, {"distance_Å": 0.7, "screening": 0.0369, "electrons": "9 σ, 4 π", "spin": 1, "S²": 0.75, "highest_filled_level_eV": -7.36, "dipole_D": -0.99, "starts_tried": 5}, {"distance_Å": 0.8, "screening": 0.0141, "electrons": "9 σ, 4 π", "spin": 1, "S²": 0.76, "highest_filled_level_eV": -7.87, "dipole_D": -1.23, "starts_tried": 5}, {"distance_Å": 0.9, "screening": -0.000877, "electrons": "9 σ, 4 π", "spin": 1, "S²": 0.76, "highest_filled_level_eV": -8.22, "dipole_D": -1.5, "starts_tried": 5}, {"distance_Å": 1.0, "screening": -0.0102, "electrons": "9 σ, 4 π", "spin": 1, "S²": 0.76, "highest_filled_level_eV": -8.49, "dipole_D": -1.78, "starts_tried": 5}]}, "convergence_with_the_basis": [{"distance_Å": 0.1, "r²SCAN_eV": {"double_zeta": 3243.3, "triple_zeta": 3241.1, "quadruple_zeta": 3240.8}, "triple_over_quadruple_in_%": 0.0}, {"distance_Å": 0.35, "r²SCAN_eV": {"double_zeta": 301.8, "triple_zeta": 298.7, "quadruple_zeta": 298.6}, "triple_over_quadruple_in_%": 0.0}, {"distance_Å": 0.7, "r²SCAN_eV": {"double_zeta": 31.0, "triple_zeta": 30.4, "quadruple_zeta": 30.36}, "triple_over_quadruple_in_%": 0.1}, {"distance_Å": 0.8, "r²SCAN_eV": {"double_zeta": 10.56, "triple_zeta": 10.16, "quadruple_zeta": 10.14}, "triple_over_quadruple_in_%": 0.2}], "against_VASP": {"about": "How close VASP's PAW files can come. These are other runs than those above: r²SCAN without spin and with Fermi smearing of 0.3 eV, for the pair and its atoms, so that both codes treat spin and occupations alike. The values are free energies. VASP had its PBE-made files, a cubic box of 11 Å and the stated cutoff. Its error is against PySCF with all electrons, and includes those of its frozen cores, its overlapping spheres, its cutoff and its box, and that of PySCF's basis. The box's reached 3.5% in tests with Cs, at 3 eV. VASP's error is given as a percentage only where the all-electron repulsion is over 3 eV. A null is a run that didn't converge or finish, as VASP's may not where its spheres overlap far.", "values": [{"distance_Å": 0.4, "all_electrons_eV": 219.5, "VASP_eV": {"B and O at 400 eV": 243.2, "B_h_GW and O_h_GW at 900 eV": 185.8}, "error_in_%": {"B and O at 400 eV": 10.8, "B_h_GW and O_h_GW at 900 eV": -15.3}}, {"distance_Å": 0.45, "all_electrons_eV": 166.6, "VASP_eV": {"B and O at 400 eV": 182.4, "B_h_GW and O_h_GW at 900 eV": 142.2}, "error_in_%": {"B and O at 400 eV": 9.5, "B_h_GW and O_h_GW at 900 eV": -14.7}}, {"distance_Å": 0.5, "all_electrons_eV": 125.6, "VASP_eV": {"B and O at 400 eV": 135.7, "B_h_GW and O_h_GW at 900 eV": 109.2}, "error_in_%": {"B and O at 400 eV": 8.0, "B_h_GW and O_h_GW at 900 eV": -13.1}}, {"distance_Å": 0.6, "all_electrons_eV": 65.71, "VASP_eV": {"B and O at 400 eV": 71.18, "B_h_GW and O_h_GW at 900 eV": 60.15}, "error_in_%": {"B and O at 400 eV": 8.3, "B_h_GW and O_h_GW at 900 eV": -8.5}}, {"distance_Å": 0.7, "all_electrons_eV": 29.23, "VASP_eV": {"B and O at 400 eV": 32.48, "B_h_GW and O_h_GW at 900 eV": 28.03}, "error_in_%": {"B and O at 400 eV": 11.1, "B_h_GW and O_h_GW at 900 eV": -4.1}}, {"distance_Å": 0.8, "all_electrons_eV": 9.048, "VASP_eV": {"B and O at 400 eV": 10.36, "B_h_GW and O_h_GW at 900 eV": 8.864}, "error_in_%": {"B and O at 400 eV": 14.5, "B_h_GW and O_h_GW at 900 eV": -2.0}}, {"distance_Å": 0.9, "all_electrons_eV": -1.655, "VASP_eV": {"B and O at 400 eV": -1.325, "B_h_GW and O_h_GW at 900 eV": -1.676}}, {"distance_Å": 1.0, "all_electrons_eV": -6.976, "VASP_eV": {"B and O at 400 eV": -6.934, "B_h_GW and O_h_GW at 900 eV": -6.984}}, {"distance_Å": 1.1, "all_electrons_eV": -9.272, "VASP_eV": {"B and O at 400 eV": -9.253, "B_h_GW and O_h_GW at 900 eV": -9.28}}, {"distance_Å": 1.2, "all_electrons_eV": -9.892, "VASP_eV": {"B and O at 400 eV": -9.862, "B_h_GW and O_h_GW at 900 eV": -9.9}}, {"distance_Å": 1.3, "all_electrons_eV": -9.62, "VASP_eV": {"B and O at 400 eV": -9.592, "B_h_GW and O_h_GW at 900 eV": -9.625}}, {"distance_Å": 1.4, "all_electrons_eV": -8.919, "VASP_eV": {"B and O at 400 eV": -8.901, "B_h_GW and O_h_GW at 900 eV": -8.922}}, {"distance_Å": 1.5, "all_electrons_eV": -8.061, "VASP_eV": {"B and O at 400 eV": -8.053, "B_h_GW and O_h_GW at 900 eV": -8.062}}, {"distance_Å": 1.6, "all_electrons_eV": -7.192, "VASP_eV": {"B and O at 400 eV": -7.191, "B_h_GW and O_h_GW at 900 eV": -7.192}}]}, "run_times": ["a free atom's levels in PySCF, in r²SCAN and then Hartree–Fock, to choose its frozen core, 2 runs (1 atoms): 2 s each on 16 vCPUs (AMD EPYC).", "all-electron runs of a free atom in PySCF: a search of its configurations in r²SCAN, and then LDA, PBE0, ωB97M-V, Hartree–Fock, MP2 and CCSD(T), 2 runs (1 atoms): 5 to 6 s each on 16 vCPUs (AMD EPYC).", "all-electron runs of the pair at each distance in PySCF: a search of its configurations in r²SCAN, and then LDA, PBE0, ωB97M-V, Hartree–Fock, MP2 and CCSD(T) (2 atoms): 317 s on 16 vCPUs (AMD EPYC).", "a search of the pair's configurations, in all-electron Hartree–Fock in PySCF (2 atoms): 10 s on 16 vCPUs (AMD EPYC).", "all-electron r²SCAN single points without spin in PySCF, of the pair and its atoms (2 atoms): 18 s on 16 vCPUs (AMD EPYC)."]}